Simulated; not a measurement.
{"formula": "ZrNi2Ge2", "space_group": "P4/nmm", "property": "electric field gradients and quadrupole couplings", "method": {"name": "r²SCAN", "program": "our DFT code", "known_error": "In our tests on 74 crystals, 83 quadrupole couplings of various elements lay typically 10% from the measured ones, and within 25% four times in five, though small ones can be far off."}, "notes": ["The gradients are for atoms at rest. Vzz is the tensor's principal value of largest size. A coupling is the size of eQVzz/h, for the isotope's tabulated quadrupole moment Q (Stone, IAEA, INDC(NDS)-0833, 2021). A site's number counts its element's sites in the structure's order."], "caution": "Some of these results are doubtful; see the notes after them.", "values": {"sites": {"Zr": {"Vzz_1e21_V_per_m2": 4.96, "asymmetry": 0.0, "isotope": "91Zr", "quadrupole_coupling_size_MHz": 21.1, "highest_NQR_line_MHz": 6.33}, "Ni1": {"Vzz_1e21_V_per_m2": 0.85, "asymmetry": 0.0, "isotope": "61Ni", "quadrupole_coupling_size_MHz": 3.34, "highest_NQR_line_MHz": 1.67}, "Ni2": {"Vzz_1e21_V_per_m2": -1.73, "asymmetry": 0.0, "isotope": "61Ni", "quadrupole_coupling_size_MHz": 6.77, "highest_NQR_line_MHz": 3.38}, "Ge1": {"Vzz_1e21_V_per_m2": -7.26, "asymmetry": 0.0, "Vzz_axis": "along c", "isotope": "73Ge", "quadrupole_coupling_size_MHz": 34.4, "highest_NQR_line_MHz": 5.74}, "Ge2": {"Vzz_1e21_V_per_m2": -1.59, "asymmetry": 0.0, "Vzz_axis": "along c (towards a neighbouring Ni)", "isotope": "73Ge", "quadrupole_coupling_size_MHz": 7.53, "highest_NQR_line_MHz": 1.26}}}, "structure": {"origin_choice": 2, "cell": {"a": 3.833, "c": 9.93}, "sites": [["Zr", "2c", 0.25, 0.25, 0.2388], ["Ni", "2a", 0.75, 0.25, 0], ["Ni", "2c", 0.25, 0.25, 0.6366], ["Ge", "2b", 0.75, 0.25, 0.5], ["Ge", "2c", 0.25, 0.25, 0.8647]], "relaxed_in": "r²SCAN", "starting_structure": "a calculated one from the Alexandria database"}, "ground_state": {"method": "r²SCAN", "program": "our DFT code", "energy_above_hull_meV_per_atom": 59, "magnetic_order": "none"}, "notes_on_the_results": {"notes": ["By Löwdin's projections, Ge1's p orbital along the axis of Vzz holds 1.18 electrons, and the two across it 0.94 each on average; Ge2's p orbital along the axis of Vzz holds 1.10 electrons, and the two across it 1.11 each on average. These counts move charge from anions to cations, so they compare only between sites with like neighbours, and to about 0.03 electron. In our tests such counts followed large changes of a gradient, but not always those of about 10%.", "The gradient at Ni1 and Ni2 is less sure than the known error says. In our repeats of gradients over 0.3 × 10²¹ V/m² that passed our other checks, our DFT code's and VASP's sizes differed by over a quarter at 17 of 48 sites of Ni and 12 of 44 of Ir, against 4% of all others.", "At Zr, Ni1 and Ni2, a coarser mesh of k-points may change the gradient by up to a quarter, or by 0.04 × 10²¹ V/m² where it is small.", "The remaining notes are on the crystal's structure and ground state.", "Another structure of this formula, one built by analogy with a form of ZrNi₂Si₂, in space group I4/mmm, lies 10 meV per atom below the crystal."]}, "run_times": {"this_property": ["Our DFT code, r²SCAN single point with electric field gradients (10 atoms, 2,700 k-points): 11 s on 16 vCPUs (AMD EPYC).", "Our DFT code, r²SCAN single point with electric field gradients (10 atoms, 1,296 k-points): 47 s on 4 vCPUs (Intel Xeon).", "Our DFT code, r²SCAN single point (10 atoms, 588 k-points): 75 s on 4 vCPUs (Intel Xeon).", "Together these used 11 vCPU-minutes."]}}